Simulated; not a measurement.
{"formula": "C18H20MnN4O6S2", "space_group": "P-1", "property": "band gap and magnetic moments under pressure", "method": {"name": "r²SCAN+rVV10, from cells of slightly less and more volume with the shape and atoms relaxed, at 0 K", "program": "dft", "known_error": "In our tests of r²SCAN on nine mostly stiff crystals without moments, the gap's dE/d ln V was on average 1.0 eV from the measured one and its dE/dP 7 meV per GPa, though a soft crystal's error per GPa can be many times that, and those tests say nothing of a magnet's slopes."}, "notes": ["Its molecules, chains or layers are only weakly bound to one another, so the modulus, and any slope per GPa, is rough.", "The remaining notes are on the crystal's structure and ground state.", "Without a U, the gap in r²SCAN+rVV10 of a compound with moments on an open d shell can be several times too narrow.", "r²SCAN+rVV10 can choose the wrong magnetic order, or give one to a crystal that really has none."], "caution": "Some of these results are doubtful; see the notes after them.", "structure": {"cell": {"a": 5.318, "b": 10.135, "c": 10.454, "alpha": 106.54, "beta": 101.18, "gamma": 103.14}, "sites": [["N", "2i", 0.0267, 0.2981, 0.7087], ["N", "2i", 0.3002, 0.0496, 0.1994], ["H", "2i", 0.0927, 0.8916, 0.5602], ["H", "2i", 0.1281, 0.6406, 0.7267], ["H", "2i", 0.1608, 0.1286, 0.737], ["H", "2i", 0.2068, 0.8163, 0.1988], ["H", "2i", 0.2574, 0.9807, 0.4626], ["H", "2i", 0.2497, 0.4194, 0.6172], ["H", "2i", 0.3184, 0.219, 0.6372], ["H", "2i", 0.3645, 0.6053, 0.0893], ["H", "2i", 0.4056, 0.1763, 0.9705], ["H", "2i", 0.4655, 0.0305, 0.8895], ["Mn", "1a", 0, 0, 0], ["C", "2i", 0.0441, 0.541, 0.7429], ["C", "2i", 0.0614, 0.9388, 0.4785], ["C", "2i", 0.1268, 0.4661, 0.1726], ["C", "2i", 0.1269, 0.1749, 0.6551], ["C", "2i", 0.1157, 0.4208, 0.6831], ["C", "2i", 0.1467, 0.7132, 0.2136], ["C", "2i", 0.1813, 0.3314, 0.0928], ["C", "2i", 0.2299, 0.5968, 0.1544], ["C", "2i", 0.3846, 0.1576, 0.2972], ["O", "2i", -0.0039, 0.2158, 0.0659], ["O", "2i", 0.3261, 0.0724, 0.9145], ["O", "2i", 0.3928, 0.3448, 0.056], ["S", "2i", 0.5006, 0.6938, 0.5713]], "relaxed_in": "r²SCAN+rVV10", "starting_structure": "a measured one from the Crystallography Open Database"}, "values": {"gap_slope_with_pressure_meV_per_GPa": 2.0, "gap_slope_with_log_volume_eV": -0.03, "least_direct_gap_slope_with_log_volume_eV": -0.24, "log_moment_slope_with_log_volume": -0.03, "hydrostatic_bulk_modulus_GPa": 16.0}, "ground_state": {"method": "r²SCAN+rVV10", "program": "dft", "energy_above_hull_meV_per_atom": 191, "band_gap_eV": 0.88, "magnetic_order": "ferromagnetic", "kind_of_order_is_decided_in_this_method": false}, "notes_on_the_results": {"notes": ["With 2% less and more volume (steps of 0.02 in ln V), and the shape and atoms relaxed, in the same magnetic order, the pressure changes by +0.35 and −0.29 GPa, which is a bulk modulus of 16.0 GPa. Each 1% of volume changes a by 0.44%, b by 0.20% and c by 0.40%, and the angles too.", "The r²SCAN+rVV10 gap changes by −1 meV when squeezed and by −2 meV when stretched, so dE/d ln V is −0.03 eV and dE/dP is 2.0 meV per GPa. The two sides differ, so that slope is rough.", "The least direct gap changes by +3 meV when squeezed and by −7 meV when stretched, so its dE/d ln V is −0.24 eV and its dE/dP is 15.0 meV per GPa. The two sides differ, so that slope is rough.", "The integral of the spin density's size, which is 0.10 μB per atom, changes by +0.06% when squeezed and by −0.05% when stretched, so d ln m/d ln V is −0.03. The net moment doesn't change.", "A slope of under 1 eV in the volume is within the method's error, so even its sign is unsure.", "The remaining notes are on the crystal's structure and ground state.", "Its volume ends 7% smaller than in the measured structure from which it began. The calculation leaves out thermal and zero-point expansion.", "The magnetic order is undecided, since the lowest states are too close to rank with confidence.", "The gap depends on the order: in r²SCAN+rVV10 and on the same k-points, another state, with opposed spins and no net moment, has a gap that is 0.06 eV wider."]}, "run_times": {"this_property": ["r²SCAN+rVV10 relaxation in a fixed cell, 11 runs (51 atoms, 96 k-points, spin-polarised): from 57 s (1 step) to 3.1 min (9 steps) on 16 vCPUs (AMD EPYC), summing to 25 min.", "r²SCAN+rVV10 single point with band energies, 3 runs (51 atoms, 96 k-points, bands at 53 k-points, spin-polarised): 45 to 66 s each on 16 vCPUs (AMD EPYC), summing to 2.8 min.", "Together these used 7.4 vCPU-hours."]}}